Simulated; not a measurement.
{"formula": "TmRu2Si2", "space_group": "I4/mmm", "property": "relaxed structure and formation energy", "method": {"name": "r²SCAN", "program": "our DFT code", "known_error": "On compounds of trivalent lanthanides with 4f in the core in our tests, it missed measured volumes by 1.5% and five formation enthalpies by 0.1 eV per atom on average. Its competing phases and elements may have used one too. Put on one zero, their energies agreed within 0.13 meV per atom in nine of ten, but about one magnetic run in fifty ended in another state."}, "notes": ["A learned potential took the relaxation's first steps, and DFT finished it. No distortion of lower symmetry was looked for, except any that an order of spins or orbitals brings, so the crystal may be unstable against one.", "The hull is built from a list of measured and predicted phases of these elements, in the same method. Most of those were relaxed by a learned potential and then loosely by DFT, which in a few left the potential's cell as it was.", "The states at the Fermi level are averaged over about 0.1 eV.", "The formation energy is relative to hcp Tm (taken without spin, though weak 5d moments would lower it by about 25 meV per atom), hcp Ru and diamond Si.", "Our list of phases has no other structure of this formula, so none was compared.", "Tm is calculated as trivalent, with its 4f electrons held in the core, so their moment and levels are left out. Its PAW file is pslibrary's, regenerated with an added f projector that was set by agreement with VASP.", "Holding 4f in the core leaves false steps in formation energy from one lanthanide to the next. The energy above the hull mostly cancels these steps. A frozen 4f shell overstates the lanthanides' contraction. In our r²SCAN tests against measured cells, insulators' volumes were typically 2% too large with Pr or Nd and 1 to 2% too small with Dy to Tm, against 0.5% too large with Y, La or Lu."], "structure": {"cell": {"a": 4.147, "c": 9.425}, "sites": [["Tm", "2a", 0, 0, 0], ["Ru", "4d", 0, 0.5, 0.25], ["Si", "4e", 0, 0, 0.3687]], "relaxed_in": "r²SCAN", "before_relaxation": {"source": "a calculated one from the Materials Project", "space_group": "I4/mmm", "cell": {"a": 4.15, "c": 9.431}, "sites": [["Tm", "2a", 0, 0, 0], ["Ru", "4d", 0, 0.5, 0.25], ["Si", "4e", 0, 0, 0.3688]]}}, "values": {"formation_energy_eV_per_atom": -0.968, "energy_above_hull_meV_per_atom": 0, "band_gap_eV": 0.0, "states_at_fermi_level_per_eV_per_atom": 0.43, "unenhanced_sommerfeld_coefficient_mJ_per_K2_per_mol_of_atoms": 1.01, "density_g_per_cm3": 8.75, "volume_Å3_per_atom": 16.21, "magnetic_order_without_4f_moments": "none", "dimensions_of_bonding": 3, "is_polar": false, "nearest_neighbours_Å": {"Ru–Si": 2.36, "Tm–Ru": 3.14}, "neighbours": {"Tm": "8 Ru at 3.14 Å and 8 Si at 3.18 Å [2 more Si at 3.47 Å]", "Ru": "4 Si at 2.36 Å, 4 Ru at 2.93 Å and 4 Tm at 3.14 Å", "Si": "4 Ru at 2.36 Å, 1 Si at 2.48 Å and 4 Tm at 3.18 Å [1 more Tm at 3.47 Å]"}, "lowest_mixture_of_other_formulas": [{"formula": "TmRuSi", "space_group": "Pnma", "share_of_atoms": 0.6, "formation_energy_eV_per_atom": -0.93, "structure_is_from": "the Materials Project"}, {"formula": "RuSi", "space_group": "P2_13", "share_of_atoms": 0.4, "formation_energy_eV_per_atom": -0.66, "structure_is_from": "the Materials Project"}], "energy_above_that_mixture_meV_per_atom": -146}, "notes_on_the_results": {"notes": ["The relaxed crystal is itself among the listed phases, one from the Materials Project, and the Materials Project or the COD lists a sample in its space group.", "No lower state came from starting with parallel or opposed spins."]}, "run_times": {"relaxation_and_ground_state": ["The learned potential PET-OMat, first guess at the structure, which DFT may not use (5 atoms): 7 s on 4 vCPUs (Intel Xeon).", "Our DFT code, r²SCAN single point, 13 runs: from 6 s (5 atoms, 400 k-points, light settings) to 18 s (10 atoms, 216 k-points, spin-polarised, light settings) on 4 vCPUs, summing to 2.2 min.", "Our DFT code, r²SCAN relaxation, 2 runs (5 atoms): 12 s (512 k-points, 5 steps) and 13 s (1,152 k-points, 4 steps) on 4 vCPUs (AMD EPYC).", "Our DFT code, r²SCAN single point with band energies (5 atoms, 600 k-points, bands at 284 k-points): 16 s on 4 vCPUs (AMD EPYC).", "Together these used 12 vCPU-minutes."]}}